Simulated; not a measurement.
{"formula": "LiNbO3", "space_group": "R3c", "property": "thermal expansion", "method": {"name": "the quasi-harmonic approximation to first order (Grüneisen's relation), by finite displacements in r²SCAN", "program": "The DFT code for the forces and stresses, with our own scripts for the phonons and their sums", "known_error": "In our test of r²SCAN on 31 insulators without moments, mostly simple and all bonded in three dimensions, the mean coefficient near 300 K was typically 9% from the measured one, and nine in ten were within 20%, while the seven whose axes were compared, all uniaxial, were typically 1 × 10⁻⁶/K off along an axis and 4 at worst, which a crystal that expands more may exceed."}, "notes": ["The phonons are frozen waves at one special wavevector, in a supercell of 20 atoms, with the crystal pulled and pushed by up to 0.8%.", "The modes and the stiffness are kept as at 0 K, so above 300 K a real crystal's coefficient usually rises further than these do.", "The full quasi-harmonic approximation, which lets the crystal soften as it swells, tends to overshoot in insulators. Here it takes each frequency as a straight line in the strain, which raised its value by 1 to 8% in our test on seven cubic crystals.", "In our test, a finer set of wavevectors typically moved the Grüneisen parameter of a group of modes by under 0.1, but by up to 0.4, and its mean frequency by up to 6%.", "Left out are defects, melting and other changes of phase, and any anharmonicity beyond the modes' shift with strain.", "A mean coefficient is over the directions, and at one temperature unless a range is named. The bulk moduli are Reuss's bound. Those at 0 and 300 K are the static lattice's at those temperatures' volumes, so they have only the softening that comes from swelling. The modes are grouped by frequency, and their Grüneisen parameters are weighted by heat capacity. Those, the thermal pressures and any compliances are at the volume of 0 K with zero-point motion, and the mean coefficient is the thermal pressure over three times the modulus there.", "The remaining notes are on the crystal's structure and ground state.", "In a wide-gap oxide of Ti, V, Nb, Ta, Mo or W, the gap in r²SCAN is typically 0 to 15% below the measured edge of absorption, by our tests."], "caution": "Some of these results are doubtful; see the notes after them.", "structure": {"cell": {"a": 5.138, "c": 13.885}, "sites": [["Li", "6a", 0, 0, 0], ["Nb", "6a", 0, 0, 0.218], ["O", "18b", 0.0448, 0.3436, 0.281]], "relaxed_in": "r²SCAN", "starting_structure": "a measured one from the Crystallography Open Database"}, "values": {"mean_linear_expansion_at_300_K_1e-6_per_K": 13.4, "expansion_by_axis_at_300_K_1e-6_per_K": {"a": 16.7, "b": 16.7, "c": 6.8}, "thermal_pressure_by_axis_at_300_K_MPa_per_K": {"a": 4.7, "b": 4.7, "c": 3.7}, "compliances_at_0_K_per_TPa": {"S11 + S12": 4.56, "S13": -1.25, "S33": 4.98}, "mean_linear_expansion_by_temperature_1e-6_per_K": {"100 K": 4.7, "200 K": 10.8, "300 K": 13.4, "400 K": 14.5, "500 K": 15.1, "700 K": 15.7, "1000 K": 16.0, "1300 K": null}, "mean_linear_expansion_from_300_to_1000_K_1e-6_per_K": 15.3, "fully_quasi_harmonic_expansion_at_300_K_1e-6_per_K": 14.4, "mean_gruneisen_parameter_at_300_K": 1.5, "mean_frequency_by_third_of_the_modes_cm-1": {"lowest": 188, "middle": 333, "highest": 596}, "gruneisen_parameter_by_third_of_the_modes": {"lowest": 1.4, "middle": 2.1, "highest": 0.8}, "part_of_mean_expansion_by_third_of_the_modes_1e-6_per_K": {"lowest": 5.1, "middle": 6.6, "highest": 1.6}, "thermal_pressure_at_300_K_MPa_per_K": 4.4, "zero_point_swelling_percent_of_volume": 1.1, "volume_at_300_K_Å3_per_atom": 10.77, "density_at_300_K_g_per_cm3": 4.56, "static_bulk_modulus_GPa": 116, "bulk_modulus_at_0_K_GPa": 110, "bulk_modulus_at_300_K_GPa": 107, "heat_capacity_at_constant_pressure_at_300_K_J_per_K_mol_atoms": 19.3, "specific_heat_at_300_K_J_per_g_K": 0.653}, "measured": ["The measured linear thermal expansion is 2.88 × 10⁻⁶/K, along c, from 303 to 767 K, on a near-stoichiometric single crystal (Yao et al., Journal of Alloys and Compounds, 2008). Expansion usually quickens as a crystal warms, so a value that takes in higher temperatures tends to lie above the one at 300 K.", "The measured linear thermal expansion is 17.18 × 10⁻⁶/K, in the basal plane, from 303 to 767 K, on a near-stoichiometric single crystal (Yao et al., Journal of Alloys and Compounds, 2008). Expansion usually quickens as a crystal warms, so a value that takes in higher temperatures tends to lie above the one at 300 K.", "Measured: bulk modulus 115.4 GPa (single crystal, 298 K, constant E, Reuss value from measured single-crystal elastic constants).", "Measured: bulk modulus 112 GPa.", "Measured: bulk modulus 114.9 GPa (trigonal, single crystal, 293 K, Hill average of single-crystal constants, adiabatic, resonance).", "Measured: density 4.628 g/cm³ (ilmenite, single crystal).", "Measured: density 4.64 g/cm³ (298 K).", "Measured: density 4.64 g/cm³ (trigonal 3m, single crystal).", "Measured: heat capacity 88.5 J/(mol K), or 17.7 J/(K·mol of atoms) (single crystal).", "Measured: heat capacity 22.9 cal/(mol K) (300 K).", "Measured: heat capacity 96 J/(mol K).", "Measured: linear thermal expansion coefficient 10 10⁻⁶/K (273 to 673 K, mean linear coefficient).", "Measured: linear thermal expansion coefficient 15.4 10⁻⁶/K (single crystal, in the basal plane, 298 K).", "Measured: linear thermal expansion coefficient 2 10⁻⁶/K (along c, 297 to 873 K, approximate value).", "Measured: linear thermal expansion coefficient 15 10⁻⁶/K (single crystal, in the basal plane, 300 K).", "Measured: linear thermal expansion coefficient 7.6 10⁻⁶/K (single crystal, along c, 298 K).", "Measured: linear thermal expansion coefficient 15.4 10⁻⁶/K (in the basal plane, linear coefficient of a quadratic expansion fit).", "Measured: volume 10.62 Å³/atom (diffraction).", "Measured: volume 10.63 Å³/atom (293 K, diffraction).", "Measured: volume 10.62 Å³/atom (293 K, diffraction)."], "ground_state": {"method": "r²SCAN", "program": "dft", "energy_above_hull_meV_per_atom": 0, "magnetic_order": "none"}, "notes_on_the_results": {"notes": ["The wavevectors were chosen by the learned potentials PET-OMAD and PET-MAD, which give 14.1 and 15.5 × 10⁻⁶/K for the mean coefficient, on structures that the potentials relaxed and DFT didn't. In our tests such a set typically missed a denser one's mean coefficient by 1%, and one time in ten by 4%, and an axis by three times as much.", "By 1300 K its length along an axis has changed by over 1.7%, beyond which this first-order theory isn't trusted. At face value, and if the crystal stays solid, its mean coefficient is 16.1 × 10⁻⁶/K at 1300 K, which isn't counted as a result.", "No mode at these wavevectors has a negative Grüneisen parameter.", "In DFT the crystal passes our test of stability at the wavevectors that give these numbers, near the volume that zero-point motion gives it. It is stable throughout the zone in the learned potentials PET-OMAD, PET-MAD and PET-OMat, on structures that the potentials relaxed and DFT didn't.", "A separate calculation of its harmonic spectrum, by frozen waves, found no imaginary mode at its own wavevectors."]}, "run_times": {"this_property": ["The learned potential PET-OMAD, relaxation, and quasi-harmonic phonons in supercells (10-atom unit cell): 64 s on 4 vCPUs (AMD EPYC).", "The learned potential PET-MAD, relaxation, and quasi-harmonic phonons in supercells (10-atom unit cell): 99 s on 4 vCPUs (AMD EPYC).", "The learned potential PET-OMat, relaxation, and quasi-harmonic phonons in supercells (10-atom unit cell): 68 s on 4 vCPUs (AMD EPYC).", "r²SCAN single point, 78 runs: from 6 s (10 atoms, 6×6×6 k-mesh) to 63 s (20 atoms, 60 k-points) on 4 vCPUs, summing to 37 min.", "Together these used 2.7 vCPU-hours."]}}